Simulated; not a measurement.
{"formula": "FeRu4Ir3", "space_group": "Pmn2_1", "property": "Bader charges", "method": {"name": "r²SCAN, with Bader's analysis of the density", "program": "our DFT code", "known_error": "In our tests on over 100 crystals, our DFT code's and VASP's mean charges of an element differed by 0.01 e in the median, and by about 0.3 e at most, in perchlorates, where our DFT code's match a calculation with all the electrons."}, "notes": ["Sites are numbered by element in the order of the structure's list, and are given only where an element's atoms differ by 0.05 e or more.", "A Bader charge is not an oxidation state: in a salt it's usually smaller, and in an alloy it also counts how the atoms share the space.", "Our own script averages the atoms' charges, and gives any maximum of the density on a bond between two like atoms of a non-metal or metalloid to those atoms.", "Electrons between the atoms, as in an electride, count as an atom's unless the density has a maximum there.", "The values leave out spin–orbit coupling.", "The remaining notes are on the crystal's structure and ground state.", "r²SCAN puts the magnetic metals Cr, Fe and Co too low in energy beside many of their compounds, so one that has been made can seem unstable, most of all where that element is among its competing phases.", "r²SCAN can give a metal moments that are too large, or that the real one lacks, and can choose the wrong order."], "structure": {"cell": {"a": 8.593, "b": 5.413, "c": 4.683}, "sites": [["Fe", "2a", 0, 0.1261, 0], ["Ru", "2a", 0, 0.3727, 0.5], ["Ru", "2a", 0, 0.8733, 0.4967], ["Ru", "4b", 0.251, 0.3755, 0.8332], ["Ir", "2a", 0, 0.6222, 0.0025], ["Ir", "4b", 0.2504, 0.1231, 0.3331]], "relaxed_in": "r²SCAN", "starting_structure": "a calculated one from the Alexandria database"}, "values": {"mean_charges_e": {"Fe": 0.72, "Ru": 0.12, "Ir": -0.4}, "charges_of_unlike_sites_e": {"Ru1": 0.07, "Ru2": 0.12, "Ru3": 0.14}, "mean_basin_volumes_Å3": {"Fe": 9.5, "Ru": 13.3, "Ir": 15.5}}, "ground_state": {"method": "r²SCAN", "program": "our DFT code", "energy_above_hull_meV_per_atom": 39, "magnetic_order": "antiferromagnetic"}, "run_times": {"this_property": ["Our DFT code, r²SCAN single point with Bader charges (32 atoms, 216 k-points, spin-polarised): 4.2 min on 16 vCPUs (Intel Xeon)."]}}